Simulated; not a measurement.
{"formula": "Y8P3NS3", "space_group": "R-3m", "property": "electric field gradients and quadrupole couplings", "method": {"name": "r²SCAN", "program": "dft", "known_error": "In our tests on 74 crystals, 83 quadrupole couplings of various elements lay typically 10% from the measured ones, and within 25% four times in five, though small ones can be far off."}, "notes": ["The gradients are for atoms at rest. Vzz is the tensor's principal value of largest size. A coupling is the size of eQVzz/h, for the isotope's tabulated quadrupole moment Q (Stone, IAEA, INDC(NDS)-0833, 2021). A site's number counts its element's sites in the structure's order."], "caution": "Some of these results are doubtful; see the notes after them.", "values": {"sites": {"Y1": {"Vzz_1e21_V_per_m2": 0.4, "asymmetry": 0.0}, "Y2": {"Vzz_1e21_V_per_m2": 2.63, "asymmetry": 0.13}, "P": {"Vzz_1e21_V_per_m2": -0.87, "asymmetry": 0.19}, "N": {"Vzz_1e21_V_per_m2": -0.32, "asymmetry": 0.0, "Vzz_axis": "along c", "isotope": "14N", "quadrupole_coupling_size_MHz": 0.158, "highest_NQR_line_MHz": 0.118}, "S": {"Vzz_1e21_V_per_m2": -1.23, "asymmetry": 0.4, "isotope": "33S", "quadrupole_coupling_size_MHz": 2.06, "highest_NQR_line_MHz": 1.06}}}, "structure": {"cell": {"a": 7.814, "c": 19.07}, "sites": [["Y", "6c", 0, 0, 0.2475], ["Y", "18h", 0.1524, 0.8476, 0.0778], ["P", "9d", 0.5, 0, 0.5], ["N", "3a", 0, 0, 0], ["S", "9e", 0.5, 0, 0]], "relaxed_in": "r²SCAN", "starting_structure": "a calculated one from the Alexandria database"}, "ground_state": {"method": "r²SCAN", "program": "dft", "energy_above_hull_meV_per_atom": 78, "magnetic_order": "none"}, "notes_on_the_results": {"notes": ["By Löwdin's projections, N's p orbital along the axis of Vzz holds 1.41 electrons, and the two across it 1.41 each on average. These counts move charge from anions to cations, so they compare only between sites with like neighbours, and to about 0.03 electron. In our tests an imbalance of under 0.2 electron followed the gradient poorly.", "At Y1, Y2, P and S, a coarser mesh of k-points may change the gradient by up to a quarter, or by 0.04 × 10²¹ V/m² where it is small."]}, "run_times": {"this_property": ["r²SCAN single point with electric field gradients, 2 runs (15 atoms): 9 s (7×7×7 k-mesh) and 14 s (8×8×8 k-mesh) on 16 vCPUs (Intel Xeon).", "r²SCAN single point (15 atoms, 7×7×7 k-mesh): 18 s on 16 vCPUs (Intel Xeon).", "Together these used 11 vCPU-minutes."]}}